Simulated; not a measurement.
{"formula": "Ni3PtSe8", "space_group": "R-3m", "property": "plasma frequency and Fermi velocity", "method": {"name": "r²SCAN+rVV10", "program": "The DFT code and BoltzTraP2 26.3.1", "known_error": "In our tests on 28 metals, its plasma frequencies missed the measured ones by 13% in the median and were mostly too high, most of all in the magnets Fe and FeSn, at 1.7 and 2.6 times the measured."}, "notes": ["BoltzTraP2 interpolated the bands from 251 irreducible k-points. The sums over the Fermi surface are at 300 K, without spin–orbit coupling. The plasma frequency is Drude's, unscreened. All electrons are taken to have one mean free path λ, which isn't calculated. Correlations that make electrons heavier are left out."], "caution": "The crystal's structure or ground state is in some doubt; see the notes after the results.", "values": {"plasma_frequency_eV": 2.54, "rms_fermi_velocity_1e5_m_per_s": 4.16, "resistivity_times_mean_free_path_1e-16_ohm_m2": 32.4, "lowest_plasma_frequency_eV": 2.52, "highest_plasma_frequency_eV": 2.6, "resistivity_times_mean_free_path_along_best_axis_1e-16_ohm_m2": 29.8, "resistivity_times_mean_free_path_along_worst_axis_1e-16_ohm_m2": 33.9}, "structure": {"cell": {"a": 7.106, "c": 16.557}, "sites": [["Ni", "9d", 0.5, 0, 0.5], ["Pt", "3b", 0, 0, 0.5], ["Se", "6c", 0, 0, 0.241], ["Se", "18h", 0.1606, 0.8394, 0.0895]], "relaxed_in": "r²SCAN+rVV10", "starting_structure": "a calculated one from the Alexandria database"}, "ground_state": {"method": "r²SCAN+rVV10", "program": "dft", "energy_above_hull_meV_per_atom": 37, "magnetic_order": "none"}, "notes_on_the_results": {"notes": ["The plasma frequency is 2.52 eV in the ab plane and 2.60 along c, with a root mean square of 2.54. On their own k-mesh, these sums have 0.29 states per eV and atom at the Fermi level.", "The resistivity times λ is 33.9 × 10⁻¹⁶ Ω m² in the ab plane and 29.8 along c, with a harmonic mean of 32.4.", "The remaining notes are on the crystal's structure and ground state.", "The crystal's relaxation moved far from the starting structure.", "The crystal's relaxation began in space group C2/m with 12 atoms in the primitive cell, and ended within 0.03 Å of the higher symmetry of space group R-3m."]}, "run_times": {"this_property": ["r²SCAN+rVV10 single point with band energies, 3 runs (12 atoms, 192 k-points): from 16 s (bands at 95 k-points) to 31 s (bands at 320 k-points) on 16 vCPUs (AMD EPYC), summing to 64 s.", "BoltzTraP2, band interpolation and Boltzmann transport, 2 runs (12 atoms, 7 bands): 3 s (95 irreducible k-points) and 4 s (251 irreducible k-points) on 4 vCPUs (AMD EPYC).", "Together these used 18 vCPU-minutes."]}}